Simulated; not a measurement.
{"formula": "CsDyMo2O8", "space_group": "P2/c", "property": "effective masses", "method": {"name": "r²SCAN without spin–orbit coupling or phonons, as the bare bands' conductivity masses, averaged over each edge's carriers at 300 K", "program": "Our DFT code and BoltzTraP2 26.3.1"}, "notes": ["A carrier's mass is the harmonic mean over directions.", "The distance to the next band is the least at one k-point, among the states within 0.1 eV of the edge.", "Real 4f levels, which are left out, can lie within the gap, and then take the place of a band edge.", "Coordinates of k are in the reciprocal axes of the conventional cell.", "The remaining notes are on the crystal's structure and ground state.", "Dy is calculated as trivalent, with its 4f electrons held in the core, so their moment and levels are left out. Its PAW file is pslibrary's, regenerated with an added f projector that was set by agreement with VASP.", "The gap in r²SCAN is usually too narrow, but the 4f levels that are left out, above all Pr's and Tb's, can really lie inside a wide gap, and make the real one narrower still."], "caution": "Some of these results are doubtful; see the notes after them.", "values": {"electron_mass_mₑ": 3.2, "electron_masses_by_direction_mₑ": {"normal to the ab plane": 2.2, "along b": 2.3, "along a": 21}, "electron_density_of_states_mass_mₑ": 3.6, "effective_density_of_conduction_states_at_300_K_per_cm3": 1.7e+20, "conduction_bottom_at": "zone-boundary point k = (0.5, 0, 0)", "distance_to_the_next_conduction_band_eV": 0.06, "hole_mass_mₑ": 3.9, "hole_masses_by_direction_mₑ": {"along c": 2.3, "along b": 3.2, "normal to the bc plane": 47}, "hole_density_of_states_mass_mₑ": 5.7, "effective_density_of_valence_states_at_300_K_per_cm3": 3.4e+20, "valence_top_at": "Γ", "distance_to_the_next_valence_band_eV": 0.0}, "structure": {"cell": {"a": 9.664, "b": 5.029, "c": 7.977, "beta": 93.07}, "sites": [["Cs", "2e", 0, 0.062, 0.25], ["Dy", "2f", 0.5, 0.9987, 0.25], ["Mo", "4g", 0.3066, 0.479, 0.4871], ["O", "4g", 0.1423, 0.3879, 0.9741], ["O", "4g", 0.3162, 0.2596, 0.3132], ["O", "4g", 0.3161, 0.2635, 0.6639], ["O", "4g", 0.4343, 0.2494, 0.9958]], "relaxed_in": "r²SCAN", "starting_structure": "a calculated one from the Materials Project"}, "ground_state": {"method": "r²SCAN", "program": "our DFT code", "energy_above_hull_meV_per_atom": 0, "magnetic_order_without_4f_moments": "none"}, "notes_on_the_results": {"notes": ["HSE06 puts the valence top at zone-boundary point k = (0.5, 0, 0), so the holes' masses may differ from these."], "on_the_method": {"known_error": "We have no test on bands as narrow as its electrons' and holes', whose masses depend strongly on the functional, and whose real carriers often hop as small polarons."}}, "run_times": {"this_property": ["Our DFT code, r²SCAN single point with band energies, 5 runs (24 atoms, 32 k-points): from 12 s (bands at 46 k-points) to 34 s (bands at 320 k-points) on 16 vCPUs (AMD EPYC), summing to 2.2 min.", "BoltzTraP2, band interpolation and Boltzmann transport (24 atoms, 13 bands, 546 irreducible k-points): 9 s on 4 vCPUs (AMD EPYC).", "Together these used 35 vCPU-minutes."]}}